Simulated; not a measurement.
{"title": "HF breaking the Si–N back bond (to *N) of (*N)₂(*NH)SiH, with NH₃ as the proton's relay, on β-Si₃N₄(0001) with 6.0 Si–H and 6.0 NH per nm²", "sort": "cleavage of a back bond", "process": "chemical etching, by neutral molecules or atoms in a vacuum, with no ions, light or solvent", "equation": "(*N)₂(*NH)SiH + HF(g) + NH₃(g) → (*N)(*NH)SiHF + *NH + NH₃(g)", "notation": "A star marks an atom that is bound to the rest of the solid, a dot a dangling bond, and (g) one molecule or atom in the gas.", "surface": "β-Si₃N₄(0001) with 6.0 Si–H and 6.0 NH per nm².", "molecules": ["HF, hydrogen fluoride", "NH₃, ammonia"], "series": [{"series": "A molecule breaks one of a surface atom's bonds (the etchant: HF; the surface: β-Si₃N₄(0001) with 6.0 Si–H and 6.0 NH per nm²; the site: 1; the bond: to *N (a back bond); the atom's end groups: H; the atom's bonds to the solid: 3)", "what_changes": "the proton's relay", "here": "NH₃"}, {"series": "A molecule breaks one of a surface atom's bonds (the etchant: HF; the proton's relay: NH₃; the surface: β-Si₃N₄(0001) with 6.0 Si–H and 6.0 NH per nm²; the site: 1; the atom's end groups: H; the atom's bonds to the solid: 3; the kind of bond: one to the solid)", "what_changes": "the bond", "here": "to *N (a back bond)"}, {"series": "A molecule breaks one of a surface atom's bonds (the etchant: HF; the proton's relay: NH₃; the atom's end groups: H; the atom's bonds to the solid: 3; the kind of bond: one to the solid)", "what_changes": "the surface and its site, and where an atom has unlike bonds the one that breaks", "here": "β-Si₃N₄(0001) with 6.0 Si–H and 6.0 NH per nm²; site 1; (*N)₂(*NH)SiH; bond to *N (a back bond)"}], "method": {"slab": "The slab was cut from the bulk crystal, with five atomic planes. Its lowest layers are held at the bulk's places, and their cut bonds are capped with H. Its top was annealed with the learned potential PET-MAD-S 1.6, and r²SCAN+rVV10 then chose among several forms. For this record DFT relaxed all but the 60 held atoms of the slab's 141 (Si₄₅N₆₀H₃₆), in a periodic cell of 13.16 by 13.16 Å at 120° (1.50 nm²) that is 25 Å high. The cell's sides and the held atoms' places were set beforehand, with our DFT code, another plane-wave PAW code.", "dft": "Plane-wave PAW DFT in VASP 6.6.1, with a cutoff of 500 eV, the Γ point alone, Gaussian smearing of 0.01 eV and a dipole correction. Each gas is one molecule in a box, at the same cutoff. The PAW datasets are VASP's F_GW_new, H_GW, N_GW_new and Si, whose projectors are applied in real space on slabs. Structures were converged on r²SCAN+rVV10's own forces, to 0.03 eV/Å unless a doubt says otherwise, by our optimiser, in which a learned potential only chooses the next point. Each energy is then a single point from a fresh start, with its total moment held at a whole number. Where a closed shell on a slab had orbitals that polarise easily, or a narrow gap, a start with opposed moments was tried too, and a triplet if that won, if the gap was narrow or, in r²SCAN+rVV10, if one atom had filled and empty levels close together. A molecule with a small gap was tried at other total moments. Other methods began from r²SCAN+rVV10's moments, and on a slab kept an open shell's total. The lowest state is given, and that search can miss a lower one. The values in HSE06-D3(BJ), rev-vdW-DF2 and RPBE are such single points on r²SCAN+rVV10's structures, and not those methods' own minima or saddles. RPBE has no dispersion term, so can put a state that dispersion binds, as it does a large adsorbed molecule, far too high. Short launches in RPBE start each run, seed its spins, and print the charges of r²SCAN+rVV10's orbitals, which they then hold still. Their energies and forces, of which VASP can warn, aren't used. HSE06's exact exchange is on VASP's coarser grid (PRECFOCK = Fast), which by an estimate puts about 1% of such cases off by 0.02 to 0.05 eV, or over 10% of a small value.", "search": "Paths were searched with the potential PET-MAD (PET-MAD-S 1.6, learned from r²SCAN without spin), with D3(BJ) added. From 2 choices of reacting atoms it relaxed 157 poses with the bonds half made, tried to climb from 7 of them to saddles, and drove the bonds from 16 other starts, and found 21 paths, repeats included. 4 of the lowest paths were then tried in DFT. The record gives one that runs downhill from the gas if there is one, and otherwise the lowest, preferring those without side reactions. Each saddle has a negative curvature in DFT, and was followed down on both sides. A lower path, or another reaction altogether, may exist. Any barrier between the gas and the path's start wasn't searched for in DFT. Beside those counts, a second search from 26 new starts, with another learned potential, offered DFT two further paths. The path that is given came from it. The lowest product was also sought by a second search, from new starts. Adsorbed forms were then sought again, by 234 relaxations on PET-MAD, this time also keeping those in which a proton passes to a base. DFT relaxed none of the new forms.", "clusters": "A value “on a cluster” is the slab's in HSE06-D3(BJ), plus the named method's less HSE06-D3(BJ)'s on H15FN4Si3, which is cut from each structure around the reacting atoms, with H on its 7 cut bonds. A gas is its own cluster. Those runs are PySCF's, all-electron and scalar-relativistic (X2C), with density fitting and no counterpoise correction. The functionals are in x2c-TZVPPall with added diffuse functions, and the VV10 and rVV10 terms are evaluated on densities that were converged without them. CCSD(T) is on restricted Hartree–Fock orbitals in x2c-TZVPPall, with a frozen core, and without the empty natural orbitals that MP2 and HSE06 hardly fill. MP2 adds those orbitals and the step to x2c-QZVPPall with diffuse functions, without extrapolating. Whatever the cluster leaves out, such as most of a molecule's binding by dispersion, stays the hybrid's. As a test of the cut, the change from r²SCAN+rVV10 to HSE06-D3(BJ) in the barrier differs by 0.04 eV between cluster and slab, or 4% of that value. In six steps of deposition, ωB97M-V's values on a cluster lay a mean 0.07 eV (6%) from its values on the whole slab in our DFT code, mostly binding more, and 0.19 eV (25%) for one adsorption.", "zero_point_terms": "They are harmonic, from the vibrations of 16 atoms at and around the reacting bonds, with all the others held. DFT's are from central differences of 0.03 Å, which soften the turning of an X–H, so that a free H₂'s or HF's reads up to about 200i cm⁻¹. "}, "known_errors": ["Where 17 saddles from the same search were set against experiments, mostly for small molecules on silicon and metals, r²SCAN+rVV10's energy from the gas was off by 0.38 eV on average (70% of their mean size), and too low in 16. Against seven measured activation energies of eliminations from silanes, halodisilanes and germanes in the gas, r²SCAN+rVV10 with zero-point terms was off by 0.18 eV on average (8%), and missed our mark on the changes between like reactions (0.28 eV off, or about 100% of their mean size). On those molecules ωB97M-V (7%) and CCSD(T) (5%) met our marks. The highest step of one atom's removal didn't predict the measured activation energies of eight whole etches of Si and SiO₂, and missed our mark. Three of those, all by halogens or their atoms, had a stage for which no path to a stable product was found, and the other five were off by 0.8 eV on average (about 80%). These checks, and any counts of repeated searches, are from calculations in our DFT code, another code. The quickest 26 of 28 steps that were searched afresh in both codes had the same sort of outcome, though in one a search found only a part of the path. Their r²SCAN+rVV10 barriers and other energies differed by a mean 0.018 eV (under 2%), and by at most 0.05 eV but for two reaction energies (0.13 and 0.28 eV), whose searches probably found different products. The other 2 weren't compared.", "In a random 44 steps with a whole barrier, a harder search from another seed moved that by a mean 0.04 eV (3%), and lowered no highest saddle by over 0.05 eV, but in two it found only a barrier 0.3 or 0.5 eV (5 or 48%) higher. Of eight with a partial or stray path, it lowered one by 1.05 eV (75% of those barriers' mean). Of 11 with no barrier, it gave a saddle in one. ", "Energies are electronic ones, extrapolated to no smearing, with no zero-point, thermal or entropy terms and no spin–orbit coupling. They hold for this slab and coverage, and the slab's size wasn't varied for this case.", "A lower adsorbed form may still lie nearby. "], "doubts": ["The crystal's own narrow channels run straight through the slab, to its held back."], "reacting_bonds": {"mechanism_searched": "The reacting Si atom gains F, and the N atom from which it parts gains H. The proton goes by way of NH₃, which takes it and gives up one of its own.", "site_and_mechanism": "by a relay", "bonds_to_form": ["Si85–F142", "N144–H143", "N94–H145"], "bonds_to_break": ["F142–H143", "N144–H145", "Si85–N94"]}, "outcome": "Two saddles were found on the path.", "values": [{"quantity": "barrier", "definition": "The energy of saddle 1 less that of the path's start. It's the path's largest rise from a minimum to a later saddle. Each method takes its own largest such value, among the sound states that it calculated, so in rev-vdW-DF2 it's from the path's start to saddle 2.", "eV": {"r²SCAN+rVV10": 1.08, "CCSD(T) on a cluster": 1.22, "HSE06-D3(BJ)": 1.16, "rev-vdW-DF2": 1.06, "RPBE": 1.25, "ωB97M-V on a cluster": 1.17}, "agreement": "The slab's 3 methods with dispersion span 0.10 eV, or 9% of r²SCAN+rVV10's value.", "zero_point_term_to_add_eV": {"r²SCAN+rVV10": -0.02}}, {"quantity": "saddle's energy from the gas", "definition": "The energy of saddle 1 less that of the reactants apart. It's negative where the saddle lies below the gas's level. Each method takes its own largest such value, among the sound states that it calculated, so in rev-vdW-DF2 it's from the reactants apart to saddle 2.", "eV": {"r²SCAN+rVV10": -0.11, "CCSD(T) on a cluster": 0.26, "HSE06-D3(BJ)": 0.07, "rev-vdW-DF2": -0.05, "RPBE": 0.68, "ωB97M-V on a cluster": 0.15}, "agreement": "The slab's 3 methods with dispersion disagree on the sign, and span 0.18 eV, or 164% of r²SCAN+rVV10's value. RPBE, without dispersion, has the opposite sign to r²SCAN+rVV10. CCSD(T) on a cluster has the opposite sign to r²SCAN+rVV10. ωB97M-V on a cluster has the opposite sign to r²SCAN+rVV10.", "zero_point_term_to_add_eV": {"r²SCAN+rVV10": 0.14}}, {"quantity": "reverse barrier", "definition": "The energy of saddle 1 less that of the path's end. It's the largest such rise on the way back from the path's end. Each method takes its own largest such value, among the sound states that it calculated, so in rev-vdW-DF2 it's from the path's end to saddle 2.", "eV": {"r²SCAN+rVV10": 0.31, "CCSD(T) on a cluster": 0.49, "HSE06-D3(BJ)": 0.33, "rev-vdW-DF2": 0.18, "RPBE": 0.16, "ωB97M-V on a cluster": 0.45}, "agreement": "The slab's 3 methods with dispersion span 0.15 eV, or 48% of r²SCAN+rVV10's value.", "zero_point_term_to_add_eV": {"r²SCAN+rVV10": -0.03}}, {"quantity": "largest rise", "definition": "Each method's own largest rise from one state to a later one, between the reactants and the products, among the states that it calculated. In r²SCAN+rVV10 it's from the path's start to the products apart. In r²SCAN+rVV10 its surface after the step lies 0.43 eV above the lowest product found, so a better way to the gas may need up to that much less.", "eV": {"r²SCAN+rVV10": 1.09, "CCSD(T) on a cluster": 1.22, "HSE06-D3(BJ)": 1.16, "rev-vdW-DF2": 1.19, "RPBE": 1.25, "ωB97M-V on a cluster": 1.17}, "agreement": "The slab's 3 methods with dispersion span 0.10 eV, or 9% of r²SCAN+rVV10's value.", "zero_point_term_to_add_eV": {"r²SCAN+rVV10": -0.03}}, {"quantity": "adsorption energy", "definition": "The energy of the path's start less that of the reactants apart. It's negative where the gas binds, before it reacts. Only places near the reacting sites were searched.", "eV": {"r²SCAN+rVV10": -1.18, "CCSD(T) on a cluster": -0.96, "HSE06-D3(BJ)": -1.09, "rev-vdW-DF2": -1.11, "RPBE": -0.57, "ωB97M-V on a cluster": -1.02}, "agreement": "The slab's 3 methods with dispersion agree on the sign, and span 0.09 eV, or 8% of r²SCAN+rVV10's value. RPBE, without dispersion, has the same sign as r²SCAN+rVV10.", "zero_point_term_to_add_eV": {"r²SCAN+rVV10": 0.15}}, {"quantity": "reaction energy", "definition": "The energy of the products apart less that of the reactants apart. It's negative where the step releases energy. The surface after was relaxed from this path's end, and may not be in its lowest form.", "eV": {"r²SCAN+rVV10": -0.09, "CCSD(T) on a cluster": 0.07, "HSE06-D3(BJ)": 0.06, "rev-vdW-DF2": 0.08, "RPBE": 0.58, "ωB97M-V on a cluster": 0.01}, "agreement": "The slab's 3 methods with dispersion disagree on the sign, and span 0.17 eV. RPBE, without dispersion, has the opposite sign to r²SCAN+rVV10. CCSD(T) on a cluster has the opposite sign to r²SCAN+rVV10.", "zero_point_term_to_add_eV": {"r²SCAN+rVV10": 0.12}}, {"quantity": "reaction energy to the lowest product found", "definition": "The same equation's energy, to the lowest product of a separate search over sites and conformers, which a learned potential proposed and DFT relaxed. No path to that product was calculated. This case's series take this value. Its route or site: by a relay. In it N79 is bonded to H145, Si43 and Si67; Si85 is bonded to H133, F142, N99 and N94; F142 is bonded to Si85; H145 is bonded to N79.", "eV": {"r²SCAN+rVV10": -0.52, "HSE06-D3(BJ)": -0.34, "rev-vdW-DF2": -0.39, "RPBE": -0.15}, "agreement": "The slab's 3 methods with dispersion agree on the sign, and span 0.18 eV, or 35% of r²SCAN+rVV10's value. RPBE, without dispersion, has the same sign as r²SCAN+rVV10."}, {"quantity": "reaction energy before anything leaves", "definition": "The energy of the path's end less that of the reactants apart.", "eV": {"r²SCAN+rVV10": -0.42, "CCSD(T) on a cluster": -0.23, "HSE06-D3(BJ)": -0.26, "rev-vdW-DF2": -0.23, "RPBE": 0.51, "ωB97M-V on a cluster": -0.31}, "agreement": "The slab's 3 methods with dispersion agree on the sign, and span 0.19 eV, or 45% of r²SCAN+rVV10's value. RPBE, without dispersion, has the opposite sign to r²SCAN+rVV10.", "zero_point_term_to_add_eV": {"r²SCAN+rVV10": 0.17}}, {"quantity": "desorption energy of what leaves", "definition": "The energy of the products apart less that of the path's end. It includes the surface's relaxation afterwards, and no barrier to it was searched for. In r²SCAN+rVV10 its surface after the step lies 0.43 eV above the lowest product found, so a better way to the gas may need up to that much less.", "eV": {"r²SCAN+rVV10": 0.33, "CCSD(T) on a cluster": 0.3, "HSE06-D3(BJ)": 0.33, "rev-vdW-DF2": 0.31, "RPBE": 0.07, "ωB97M-V on a cluster": 0.31}, "agreement": "The slab's 3 methods with dispersion agree on the sign, and span 0.02 eV, or 6% of r²SCAN+rVV10's value. RPBE, without dispersion, has the same sign as r²SCAN+rVV10.", "zero_point_term_to_add_eV": {"r²SCAN+rVV10": -0.05}}], "rate_constants": {"about": "log₁₀ of rates in s⁻¹ over one saddle at one site, by harmonic transition-state theory. Each takes its method's energies, and r²SCAN+rVV10's quantum vibrations of the atoms that the zero-point terms cover, with those under 50 cm⁻¹ raised to that. The spread is that of the methods with dispersion. It isn't the whole error, since tunnelling, other paths, anharmonic motion and the other atoms' entropy are left out. None is given where a barrier is too low for the theory, or from a molecule that the method binds by under 3kT. They haven't been checked against measurements, and aren't rates of growth or etching.", "tables": [{"of": "From the path's start over saddle 1. The molecule can desorb instead, so this doesn't rank gases by how readily they react.", "rates": [{"celsius": 25, "log10_per_second": {"r²SCAN+rVV10": -6.7, "CCSD(T) on a cluster": -9.1, "HSE06-D3(BJ)": -8.2, "rev-vdW-DF2": -5.9, "RPBE": -9.6, "ωB97M-V on a cluster": -8.3}, "spread_in_decades": 3.2}, {"celsius": 250, "log10_per_second": {"r²SCAN+rVV10": 0.8, "CCSD(T) on a cluster": -0.6, "HSE06-D3(BJ)": 0.0, "rev-vdW-DF2": 1.2, "RPBE": -0.9, "ωB97M-V on a cluster": -0.1}, "spread_in_decades": 1.8}, {"celsius": 600, "log10_per_second": {"r²SCAN+rVV10": 4.7, "CCSD(T) on a cluster": 3.9, "HSE06-D3(BJ)": 4.3, "rev-vdW-DF2": 5.0, "RPBE": 3.8, "ωB97M-V on a cluster": 4.2}, "spread_in_decades": 1.1}]}, {"of": "Backwards from the path's end over saddle 1. The molecule can desorb instead, so this doesn't rank gases by how readily they react.", "rates": [{"celsius": 25, "log10_per_second": {"r²SCAN+rVV10": 6.5, "CCSD(T) on a cluster": 3.6, "HSE06-D3(BJ)": 6.1, "rev-vdW-DF2": 9.3, "RPBE": null, "ωB97M-V on a cluster": 4.1}, "spread_in_decades": 5.7}, {"celsius": 250, "log10_per_second": {"r²SCAN+rVV10": 8.2, "CCSD(T) on a cluster": 6.6, "HSE06-D3(BJ)": 8.0, "rev-vdW-DF2": 9.8, "RPBE": null, "ωB97M-V on a cluster": 6.9}, "spread_in_decades": 3.2}, {"celsius": 600, "log10_per_second": {"r²SCAN+rVV10": 9.1, "CCSD(T) on a cluster": 8.1, "HSE06-D3(BJ)": 9.0, "rev-vdW-DF2": 10.1, "RPBE": null, "ωB97M-V on a cluster": 8.3}, "spread_in_decades": 2.0}]}]}, "states": {"about": "All of these are r²SCAN+rVV10's, unless a key names another method. An atom's number is its place in the cell, and a bonded neighbour is any atom within about 1.3 times the sum of the covalent radii, which at a saddle can be a mere contact. Energies count from the surface before the step, with any arriving gas far away. An imaginary wavenumber is from DFT's curvature along a direction that the optimiser's model gave, so its size is roughly a lower limit. Stiff vibrations are the harmonic ones above 1300 cm⁻¹, of the atoms around the reacting bonds alone. A slab's gap and edges are those of the whole thin slab at its k-points, surface states and underside included, so they aren't the material's own. Where a molecule has no bound empty level, its LUMO is a state of its box. The dipole is the whole cell's, and is positive where its positive end is on top. Bader's charges are from VASP's smooth valence density, in basins that critic2 found, and in tests lay up to 0.23 e from those of our DFT code (about 6% of Si's, and 10% of H's). ", "in_order": [{"state": "the surface before the step", "is": "a minimum", "lengths_Å": {"Si85–N94": 1.73}, "stiff_vibrations_per_cm": [2215, 2216, 2221, 3538], "bonded_neighbours_Å": {"Si85": "H133 1.48, N99 1.71, N94 1.73, N79 1.73", "N94": "Si85 1.73, Si91 1.73, Si88 1.73"}, "bader_charges_e": {"Si85": 2.99, "N94": -2.33}, "gap_eV": {"r²SCAN+rVV10": 4.52, "HSE06-D3(BJ)": 4.92}, "band_edges_from_the_vacuum_eV": {"r²SCAN+rVV10": {"highest_filled": -5.15, "lowest_empty": -0.63}, "HSE06-D3(BJ)": {"highest_filled": -5.74, "lowest_empty": -0.82}}, "dipole_e_Å": -0.03}, {"state": "the first arriving gas", "is": "a molecule of HF", "lengths_Å": {"F142–H143": 0.92}, "stiff_vibrations_per_cm": [4055], "bonded_neighbours_Å": {"F142": "H143 0.92", "H143": "F142 0.92"}, "bader_charges_e": {"F142": -0.77, "H143": 0.77}, "homo_lumo_gap_eV": {"r²SCAN+rVV10": 9.72, "HSE06-D3(BJ)": 10.73}}, {"state": "the second arriving gas", "is": "a molecule of NH₃", "lengths_Å": {"N144–H145": 1.01}, "stiff_vibrations_per_cm": [1663, 1665, 3449, 3570, 3574], "bonded_neighbours_Å": {"N144": "H146 1.01, H145 1.01, H147 1.01", "H145": "N144 1.01"}, "bader_charges_e": {"N144": -1.23, "H145": 0.41}, "homo_lumo_gap_eV": {"r²SCAN+rVV10": 6.21, "HSE06-D3(BJ)": 6.75}}, {"state": "the path's start", "is": "a minimum", "energy_eV": -1.18, "lengths_Å": {"Si85–F142": 4.44, "N144–H143": 1.53, "N94–H145": 2.77, "F142–H143": 1.0, "N144–H145": 1.02, "Si85–N94": 1.74}, "bonded_neighbours_Å": {"Si85": "H133 1.48, N99 1.71, N79 1.73, N94 1.74", "N94": "Si85 1.74, Si88 1.74, Si91 1.74", "F142": "H143 1.00", "H143": "F142 1.00", "N144": "H146 1.01, H147 1.01, H145 1.02", "H145": "N144 1.02"}, "bader_charges_e": {"Si85": 2.99, "N94": -2.33, "F142": -0.82, "H143": 0.72, "N144": -1.27, "H145": 0.46, "sum over the atoms from the gas": 0.0}, "gap_eV": {"r²SCAN+rVV10": 4.11, "HSE06-D3(BJ)": 4.48}, "dipole_e_Å": 0.41}, {"state": "saddle 1", "is": "a saddle", "energy_eV": -0.11, "lengths_Å": {"Si85–F142": 1.84, "N144–H143": 1.04, "N94–H145": 1.42, "F142–H143": 1.69, "N144–H145": 1.23, "Si85–N94": 1.83}, "angles_deg": {"H143–F142–Si85": 119, "N94–Si85–F142": 93, "F142–H143–N144": 134, "H145–N144–H143": 95, "N144–H145–N94": 171, "Si85–N94–H145": 103}, "imaginary_wavenumber_per_cm": 617, "bonded_neighbours_Å": {"Si85": "H133 1.49, N99 1.73, N94 1.83, N79 1.85, F142 1.84", "N94": "Si88 1.77, Si91 1.77, Si85 1.83", "F142": "Si85 1.84", "H143": "N144 1.04", "N144": "H147 1.01, H146 1.01, H143 1.04, H145 1.23", "H145": "N144 1.23"}, "bader_charges_e": {"Si85": 3.04, "N94": -2.21, "F142": -0.87, "H143": 0.57, "N144": -1.33, "H145": 0.52}, "gap_eV": {"r²SCAN+rVV10": 3.87, "HSE06-D3(BJ)": 4.23}, "dipole_e_Å": 0.52}, {"state": "intermediate 1", "is": "a minimum", "energy_eV": -0.36, "lengths_Å": {"Si85–F142": 1.75, "N144–H143": 1.02, "N94–H145": 1.06, "F142–H143": 2.0, "N144–H145": 1.9, "Si85–N94": 1.88}}, {"state": "saddle 2", "is": "a saddle", "energy_eV": -0.11, "lengths_Å": {"Si85–F142": 1.69, "N144–H143": 1.02, "N94–H145": 1.04, "F142–H143": 2.26, "N144–H145": 2.05, "Si85–N94": 2.11}, "angles_deg": {"H143–F142–Si85": 90, "N94–Si85–F142": 137, "F142–H143–N144": 139, "H145–N144–H143": 106, "N144–H145–N94": 156, "Si85–N94–H145": 89}, "bonded_neighbours_Å": {"Si85": "H133 1.50, F142 1.69, N79 1.75, N99 1.75, N94 2.11", "N94": "H145 1.04, Si91 1.79, Si88 1.80, Si85 2.11", "F142": "Si85 1.69", "H143": "N144 1.02", "N144": "H146 1.01, H147 1.01, H143 1.02", "H145": "N94 1.04"}, "bader_charges_e": {"Si85": 3.03, "N94": -2.04, "F142": -0.88, "H143": 0.46, "N144": -1.27, "H145": 0.49}, "gap_eV": {"r²SCAN+rVV10": 4.27, "HSE06-D3(BJ)": 4.61}, "dipole_e_Å": 0.28}, {"state": "the path's end", "is": "a minimum", "energy_eV": -0.42, "lengths_Å": {"Si85–F142": 1.61, "N144–H143": 1.02, "N94–H145": 1.01, "F142–H143": 2.76, "N144–H145": 3.3, "Si85–N94": 3.07}, "bonded_neighbours_Å": {"Si85": "H133 1.48, F142 1.61, N99 1.69, N79 1.72", "N94": "H145 1.01, Si91 1.71, Si88 1.72", "F142": "Si85 1.61", "H143": "N144 1.02", "N144": "H146 1.01, H147 1.02, H143 1.02", "H145": "N94 1.01"}, "bader_charges_e": {"Si85": 3.04, "N94": -2.0, "F142": -0.88, "H143": 0.44, "N144": -1.24, "H145": 0.44}, "gap_eV": {"r²SCAN+rVV10": 4.32, "HSE06-D3(BJ)": 4.66}, "dipole_e_Å": 0.25}, {"state": "the surface after the step", "is": "a minimum", "lengths_Å": {"Si85–F142": 1.61, "N94–H145": 1.01, "Si85–N94": 3.06}, "stiff_vibrations_per_cm": [2213, 2218, 2221, 3520, 3540], "bonded_neighbours_Å": {"Si85": "H133 1.48, F142 1.61, N99 1.70, N79 1.72", "N94": "H145 1.01, Si91 1.71, Si88 1.72", "F142": "Si85 1.61", "H145": "N94 1.01"}, "bader_charges_e": {"Si85": 3.04, "N94": -2.0, "F142": -0.88, "H145": 0.43}, "gap_eV": {"r²SCAN+rVV10": 4.56, "HSE06-D3(BJ)": 4.95}, "band_edges_from_the_vacuum_eV": {"r²SCAN+rVV10": {"highest_filled": -5.21, "lowest_empty": -0.65}, "HSE06-D3(BJ)": {"highest_filled": -5.8, "lowest_empty": -0.86}}, "dipole_e_Å": -0.06}, {"state": "the leaving gas", "is": "a molecule of NH₃", "lengths_Å": {"N144–H143": 1.01}, "stiff_vibrations_per_cm": [1661, 1665, 3448, 3570, 3571], "bonded_neighbours_Å": {"H143": "N144 1.01", "N144": "H143 1.01, H146 1.01, H147 1.01"}, "bader_charges_e": {"H143": 0.4, "N144": -1.2}, "homo_lumo_gap_eV": {"r²SCAN+rVV10": 6.21, "HSE06-D3(BJ)": 6.75}}]}, "structures": {"about": "Positions in Å of the reacting groups and the atoms that hold them, with the vacuum along +z. The minima and saddles are r²SCAN+rVV10's. The slab is periodic in its plane, so two bonded atoms may be printed a cell apart.", "the path's start": "N79 1.97 1.39 11.54; Si85 1.54 2.20 13.00; Si88 3.89 4.05 13.01; Si91 1.12 5.17 13.00; N94 2.18 3.80 13.19; N99 -0.16 2.38 12.95; H133 1.97 1.40 14.17; F142 -2.04 3.88 15.03; H143 -1.21 3.68 15.56; N144 0.10 3.32 16.25; H145 0.88 3.50 15.62; H146 0.26 3.87 17.09; H147 0.14 2.34 16.51", "saddle 1": "N79 1.95 1.42 11.59; Si85 1.53 2.10 13.27; Si88 3.95 4.04 12.98; Si91 1.12 5.13 12.99; N94 2.23 3.79 13.33; N99 -0.15 2.36 12.92; H133 2.56 1.22 13.90; F142 0.98 2.16 15.02; H143 1.71 3.26 16.07; N144 2.28 4.11 15.94; H145 2.32 4.04 14.72; H146 1.81 4.94 16.28; H147 3.20 4.03 16.38", "saddle 2": "N79 1.89 1.31 11.57; Si85 1.41 1.83 13.18; Si88 3.94 4.04 13.01; Si91 1.07 5.15 13.00; N94 2.19 3.79 13.32; N99 -0.14 2.61 12.90; H133 2.62 1.53 14.01; F142 0.64 0.73 14.20; H143 1.05 2.07 15.96; N144 1.44 3.00 16.16; H145 2.12 3.72 14.36; H146 0.73 3.52 16.66; H147 2.21 2.85 16.80", "the path's end": "N79 1.81 1.19 11.55; Si85 1.02 1.33 13.08; Si88 4.00 4.08 13.06; Si91 1.12 5.24 13.05; N94 2.32 4.08 13.44; N99 -0.15 2.54 12.90; H133 1.98 1.54 14.19; F142 0.15 0.13 13.71; H143 -0.52 1.62 15.92; N144 -0.57 2.64 15.90; H145 2.03 3.29 13.99; H146 -1.32 2.90 16.53; H147 0.29 2.99 16.31"}, "run_times": ["search for the lowest product with the learned potential PET-MAD and D3(BJ), 2 runs (143 to 147 atoms): 613 to 751 s each on 16 vCPUs (AMD EPYC).", "search for the step's paths with the learned potential PET-MAD and D3(BJ) (147 atoms): 4,740 s on 16 vCPUs (AMD EPYC).", "starts for a second search with the learned potential PET-MAD and D3(BJ) (147 atoms): 613 s on 8 vCPUs (AMD EPYC).", "searches for saddles and their ends with a learned potential, and not DFT (147 atoms): 153 s on one shared H100.", "single points on a second search's paths with the learned potential PET-MAD and D3(BJ) (147 atoms): 172 s on 4 vCPUs (AMD EPYC).", "first guesses at the step's saddles with the learned potential PET-MAD and D3(BJ) (143 atoms): 460 s on 16 vCPUs (AMD EPYC).", "relaxations with a learned potential, and not DFT (143 atoms): 42 s on one shared H100.", "checks of the proposed structures with the learned potential PET-MAD and D3(BJ) (143 atoms): 33 s on 8 vCPUs (AMD EPYC).", "search for adsorbed complexes with the learned potential PET-MAD and D3(BJ), 2 runs (147 atoms): 586 to 944 s each on 16 vCPUs (AMD EPYC, Intel Xeon).", "single points of a molecule or a capped cluster in HSE06-D3(BJ), ωB97M-V, r²SCAN+rVV10, in a triple-zeta basis, in PySCF, 9 runs (2 to 23 atoms): 7 to 208 s each on 8 vCPUs (AMD EPYC, Intel Xeon).", "CCSD(T) of a molecule or a capped cluster in a triple-zeta basis, with MP2 in a quadruple-zeta one, in PySCF, 4 runs (2 to 17 atoms): 6 to 176 s each on 8 vCPUs (AMD EPYC, Intel Xeon).", "CCSD(T) of a molecule or a capped cluster in a triple-zeta basis, with MP2 in a quadruple-zeta one, in PySCF, 5 runs (19 to 23 atoms): 286 to 763 s each on 16 vCPUs (AMD EPYC)."]}